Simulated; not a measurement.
{"property": "binding of a point defect to a dislocation", "host": "SiC", "host_structure": "zinc-blende", "dislocation": "90° Shockley partial", "burgers_vector": "1/6⟨112⟩, 1.78 Å long", "line": "⟨110⟩", "glide_plane": "{111}", "core": "C core", "form": "glide set, with the double-period reconstruction", "defect": "Nb in place of Si", "series": ["Substitutes for Si, and its vacancy, at the 90° Shockley partial (C core; double period) in 3C-SiC, by defect", "Nb in place of Si at the dislocations of 3C-SiC, by dislocation"], "definition": "The defect's energy in the perfect crystal less that at its best place found at the core, each over the same cell without it, so that a positive value means attraction. The defect is defined by the atoms added and removed, and may take any shape. The main value has the Fermi level at the middle of each method's own gap, and on each side the charge that HSE06 makes stable there, among those found. The cores' own bands keep their filling.", "cell": "A periodic cell of 576 atoms, 12.3 Å long along the line, has two straight dislocations of opposite sign, joined by a ribbon of intrinsic stacking fault. Each lies 15 Å from the nearest other, and the cell was strained to cancel its mean stress, except along the line. The two cores are chemically unlike. One dislocation takes the defect.", "method": "Plane-wave PAW DFT in our DFT code, at 0 K, with no vibrations or spin–orbit coupling. Every run has a cutoff of 330 eV (the middle of its fade, and below the program's default for many elements) and Gaussian smearing of 0.01 eV. r²SCAN relaxed the structures, at its own lattice. The values in HSE06 and a dielectric-dependent r²SCAN hybrid (15.3% exact exchange, which is 1/ε∞ in r²SCAN) are single points on those. Each supercell's energy follows our DFT code's search for lower electronic states, magnetic ones included. The reference is a perfect supercell of 576 atoms with the same length along the line. Forces are under 0.02 eV/Å, at the k-point (¼, ¼, ¼). Charged cells have Kumagai and Oba's correction, with r²SCAN's static permittivity (a mean of 9.8), and the two cells are aligned by the potential at the atoms farthest from the cores. A charge counts only where our own test finds its carriers bound to the defect, and not spread through the cell or along a core. A carrier that only a hybrid's own relaxation would trap is missed.", "search": "At the core the learned potential PET-MAD made 65 relaxations, from unlike sites and from random leaps. At each charge of the main search another learned potential relaxed 45 starts. DFT relaxed 12 structures: the lowest of those and some sites picked for their strain or bonding, and at other charges its own lowest. The perfect crystal was searched likewise, with 3 in DFT.", "known_errors": "This kind of calculation missed its small check against measurements. In Si, r²SCAN binds neutral O 44% and neutral B 90% more strongly than measured, and neutral Au 53% more weakly, though measurements average over sites. A weaker check of sites, mostly against images of nitride alloys, passed with 9 of 10: in eight cases in GaN, AlN and diamond (four from one experiment) r²SCAN puts the solute on the observed side of the core, as its size alone would, and in GaN it picks the dislocation that gathers more Al, but not the one that gathers more Mg. Binding energies in other hosts, and the charge levels, are unchecked. In 15 repeats, a cell with 1.8 times the atoms changed r²SCAN's binding by 0.025 eV (3%) on average, and by up to 0.08 eV (20%) for a charged dopant in GaAs. In 5, a longer line changed it by 0.016 eV (1%) on average. In 29 random cases, two searches from different seeds, one twice as wide and neither with exchanges of atoms, gave main values within 0.05 eV in 25. For a vacancy and an interstitial in SiC they differed by 0.6 and 0.7 eV (19 and 66%). In 6 cases the energy at some charge differed by over 0.1 eV, so the other charges and the levels are less sure. On 67 bindings in 14 semiconductors, r²SCAN in VASP differed by 0.024 eV (2%) on average, and at most by 0.18 eV (43%), for Cu in InP. That leaves out five in which VASP ended in another spin state, and those in which it gave no value. In 58 tests of r²SCAN, PBEsol and RPBE on small cells, these settings gave forces within 0.5% of those at 600 eV with the default cores.", "charge": {"at_the_core": 1, "in_the_perfect_crystal": 1}, "binding_energy_eV": {"r²SCAN": 0.98, "HSE06": 0.97, "dielectric-dependent r²SCAN hybrid": 0.99}, "agreement": "All find attraction. They span 0.02 eV, or 2% of their mean size.", "by_charge": {"+1": {"r²SCAN at the core": "4 C at 2.00–2.16 Å, 0.0 μB", "r²SCAN in the perfect crystal": "4 C at 2.02 Å, 0.0 μB", "binding_eV": {"r²SCAN": 0.98, "HSE06": 0.97}}, "0": {"r²SCAN at the core": "5 C at 1.93–2.40 Å, 1.0 μB", "r²SCAN in the perfect crystal": "leaves electrons in a band"}, "−1": {"r²SCAN at the core": "3 C at 1.87–2.32 Å, 0.0 μB", "r²SCAN in the perfect crystal": "leaves electrons in a band"}}, "charge_levels": {"about": "Transitions between the charges that count, in eV above the perfect crystal's valence edge, so with no shallow, hydrogen-like ones. HSE06 has only the charges that r²SCAN makes stable in or near its gap, at the core or in the crystal. The core's are given only within the window in which the clean core stays neutral, as judged by the clean array's bands and by opening a bond to trap two carriers.", "r²SCAN": {"crystal's_gap": 1.72, "in_the_perfect_crystal": "none found", "window": [0.52, 1.72], "at_the_core": {"+1/0": 0.81, "0/−1": 1.2}, "binding_eV_with_the_Fermi_level_at_the_window's_ends": [0.98, 2.41]}, "HSE06": {"crystal's_gap": 2.23, "in_the_perfect_crystal": "none found", "window": [0.55, 2.23], "at_the_core": {"+1/0": 1.4, "0/−1": 1.53}, "binding_eV_with_the_Fermi_level_at_the_window's_ends": [0.97, 2.5]}}, "structures_in_r²SCAN": {"about": "Of the main states. Atoms are given in Å from the guest, with z along the line, and at the core y normal to {111}. The crystal's nearest neighbours are 1.89 Å apart. A Löwdin charge depends on its basis, and suits only a comparison of the two places.", "clean_core": {"period_ang": 6.16, "in_6.16_ang_of_line": {"rings_of_3_4_5_or_7_atoms": {"5": 4, "7": 8}, "atoms_without_their_four_usual_neighbours": {"C bonded to 1 C and 3 Si": 4}}, "shortest_and_longest_bonds_ang": {"Si–C": [1.82, 2.01], "C–C": [1.68, 1.69]}, "least_and_greatest_bond_angle_deg": [92, 136]}, "at_the_core": {"ang_from_the_core's_middle": 0.7, "side": "away from the extra half-plane (stretched)", "clean_site's_Voronoi_volume_percent_over_the_crystal's": 5.1, "clean_site's_neighbours": {"C": 4}, "electron's_potential_energy_at_the_clean_site_over_the_far_atoms'_eV": -0.18, "nearest_atoms": "4 C at 2.00–2.16 Å", "ang_off_its_site": 0.19, "host_atoms_that_moved_over_0.3_bonds": 0, "Lowdin_charge_e": 1.22, "moment_added_to_the_cell_muB": 0.0, "charge_correction_eV": 0.1, "atoms": ["Nb 0.00 0.00 0.00", "C 1.00 -0.84 -1.52", "C -1.87 -0.74 -0.49", "C 0.40 2.00 -0.38", "C -0.27 -0.90 1.95", "C 2.45 -0.76 -0.65", "Si -0.51 2.53 1.20", "Si -2.71 -0.04 1.06", "Si 0.27 -2.68 1.32", "C -1.80 -0.81 2.48", "Si 0.93 -0.04 3.04", "C -2.37 1.86 1.10", "Si -0.50 2.52 -1.96", "Si 0.44 -2.65 -1.84", "Si -2.53 -0.03 -2.10", "C 0.50 1.85 2.74"]}, "in_the_perfect_crystal": {"nearest_atoms": "4 C at 2.02 Å", "ang_off_its_site": 0.0, "host_atoms_that_moved_over_0.3_bonds": 0, "Lowdin_charge_e": 1.21, "moment_added_to_the_cell_muB": 0.0, "charge_correction_eV": 0.11, "atoms": ["Nb 0.00 0.00 0.00", "C 0.96 -0.68 1.65", "C 0.96 -0.68 -1.65", "C 0.00 2.02 0.00", "C -1.91 -0.68 0.00", "Si -0.01 0.01 -3.13", "Si -0.01 0.01 3.13", "Si -0.91 2.55 -1.57", "Si -2.71 0.01 -1.57", "Si -0.91 2.55 1.57", "Si -2.71 0.01 1.57", "Si 1.82 2.55 0.00", "Si -1.80 -2.56 0.00", "Si 2.72 0.00 -1.56", "Si 2.72 0.00 1.56", "Si 0.90 -2.57 -1.56", "Si 0.90 -2.57 1.56"]}}, "run_times": ["r²SCAN relaxation of the host alone in the dipole's cell, with a search for lower electronic states, in our DFT code (576 atoms): 19 s on one H100.", "a search of a defect's sites and shapes, with the learned potential PET-MAD, 2 runs (576 atoms): 253 to 349 s each on 16 vCPUs (AMD EPYC, Intel Xeon).", "r²SCAN relaxation of the defect in the dipole's cell, with a search for lower electronic states, in our DFT code, 12 runs (576 atoms): 29 to 63 s each on one H100.", "relaxations with a learned potential, and not DFT, 6 runs (576 atoms): 4 to 16 s each on one shared H100.", "r²SCAN relaxation of the host after the guest has left, in the dipole's cell, with a search for lower electronic states, in our DFT code, 2 runs (576 atoms): 18 to 23 s each on one H100.", "HSE06 single point of the defect in the dipole's cell, with a search for lower electronic states, in our DFT code, 4 runs (576 atoms): 45 to 59 s each on one H100.", "HSE06 single point of the host alone in the dipole's cell, with a search for lower electronic states, in our DFT code (576 atoms): 29 s on one H100.", "r²SCAN relaxation of carriers that the clean core traps, in the dipole's cell, with a search for lower electronic states, in our DFT code, 2 runs (576 atoms): 24 to 63 s each on one H100.", "dielectric-dependent r²SCAN hybrid single point of the defect in the dipole's cell, with a search for lower electronic states, in our DFT code (576 atoms): 71 s on one H100.", "dielectric-dependent r²SCAN hybrid single point of the host alone in the dipole's cell, with a search for lower electronic states, in our DFT code (576 atoms): 43 s on one H100.", "r²SCAN relaxation of the host alone in the perfect supercell, with a search for lower electronic states, in our DFT code (576 atoms): 245 s on 16 vCPUs (AMD EPYC).", "r²SCAN relaxation of the defect in the perfect supercell, with a search for lower electronic states, in our DFT code, 3 runs (576 atoms): 23 to 43 s each on one H100.", "HSE06 single point of the defect in the perfect supercell, with a search for lower electronic states, in our DFT code (576 atoms): 33 s on one H100.", "HSE06 single point of the host alone in the perfect supercell, with a search for lower electronic states, in our DFT code (576 atoms): 29 s on one H200.", "dielectric-dependent r²SCAN hybrid single point of the defect in the perfect supercell, with a search for lower electronic states, in our DFT code (576 atoms): 42 s on one H100.", "dielectric-dependent r²SCAN hybrid single point of the host alone in the perfect supercell, with a search for lower electronic states, in our DFT code (576 atoms): 36 s on one H200."]}